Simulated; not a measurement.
{"formula": "Rb2BeTe2", "space_group": "Ibam", "property": "electric field gradients and quadrupole couplings", "method": {"name": "r²SCAN+rVV10", "program": "dft", "known_error": "In our tests on 74 crystals, 83 quadrupole couplings of various elements lay typically 10% from the measured ones, and within 25% four times in five, though small ones can be far off."}, "notes": ["The gradients are for atoms at rest. Vzz is the tensor's principal value of largest size. A coupling is the size of eQVzz/h, for the isotope's tabulated quadrupole moment Q (Stone, IAEA, INDC(NDS)-0833, 2021).", "Spin–orbit coupling is left out, which can move the gradients at and beside Te. In our tests it moved some heavy elements' by next to nothing, and Bi's in Bi₂Se₃ by over half.", "The remaining notes are on the crystal's structure and ground state.", "The gap in r²SCAN+rVV10 is typically 20 to 30% too narrow, by our tests.", "With spin–orbit coupling a gap in r²SCAN+rVV10 is usually too narrow, so it needn't be nearer the real one than the gap without."], "structure": {"cell": {"a": 7.391, "b": 14.279, "c": 6.708}, "sites": [["Rb", "8j", 0.1736, 0.3561, 0], ["Be", "4a", 0, 0, 0.25], ["Te", "8j", 0.1727, 0.0969, 0]], "relaxed_in": "r²SCAN+rVV10", "starting_structure": "a calculated one, made by putting other elements into a structure from the Materials Project or the Crystallography Open Database and relaxing it with the learned potential PET-OMat"}, "values": {"sites": {"Rb": {"Vzz_1e21_V_per_m2": -2.35, "asymmetry": 0.8, "Vzz_axis": "towards a neighbouring Te", "isotope": "87Rb", "quadrupole_coupling_size_MHz": 7.57, "highest_NQR_line_MHz": 4.17}, "Be": {"Vzz_1e21_V_per_m2": 0.039, "asymmetry": 0.44, "isotope": "9Be", "quadrupole_coupling_size_MHz": 0.05, "highest_NQR_line_MHz": 0.026}, "Te": {"Vzz_1e21_V_per_m2": -17.1, "asymmetry": 0.26}}}, "ground_state": {"method": "r²SCAN+rVV10", "program": "dft", "energy_above_hull_meV_per_atom": 0, "magnetic_order": "none"}, "run_times": {"this_property": ["r²SCAN+rVV10 single point with electric field gradients (10 atoms, 120 k-points): 39 s on 4 vCPUs (Intel Xeon)."]}}